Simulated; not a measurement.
{"formula": "GdVO4", "space_group": "I4_1/a", "property": "Mössbauer parameters", "of": {"nucleus": "155Gd"}, "method": {"name": "r²SCAN", "program": "dft", "known_error": "In our tests its isomer shifts missed 17 measured ones by 0.02 mm/s on average, of a range of 0.7."}, "notes": ["The parameters are for atoms at rest. Velocities are for the γ ray of 86.5 keV. The coupling is eQVzz, for the ground level's tabulated quadrupole moment Q of +1270 mb (Stone, IAEA, INDC(NDS)-0833, 2021).", "The isomer shift is against a source in SmPd₃, from the density at the nucleus by a straight line that is fitted to the measured shifts of 17 sites. Thirteen of those sites are in closely related silicides, and none is in an oxide. In our tests on three metals, Vzz was 0.4 to 1.6 times the measured one.", "Spin–orbit coupling is left out, which can move the gradients at and beside Gd. In our tests it moved some heavy elements' by next to nothing, and Bi's in Bi₂Se₃ by over half.", "The gradients are those of the magnetic state, whose order, uneven filling of the orbitals or slight distortion can give a site a gradient or an asymmetry that the structure's symmetry forbids.", "The remaining notes are on the crystal's structure and ground state.", "In a wide-gap oxide of Ti, V, Nb, Ta, Mo or W, the gap in r²SCAN is typically 0 to 15% below the measured edge of absorption, by our tests.", "r²SCAN can choose the wrong magnetic order, or give one to a crystal that really has none."], "structure": {"origin_choice": 2, "cell": {"a": 5.071, "c": 11.374}, "sites": [["Gd", "4a", 0, 0.25, 0.125], ["V", "4b", 0, 0.25, 0.625], ["O", "16f", 0.1409, 0.0016, 0.2952]], "relaxed_in": "r²SCAN", "starting_structure": "a guess, made by putting other elements into another crystal's structure, and relaxing or resizing it with learned potentials"}, "values": {"sites": {"Gd": {"isomer_shift_mm_per_s": 0.57, "quadrupole_coupling_mm_per_s": -3.43, "Vzz_1e21_V_per_m2": -7.8, "asymmetry": 0, "Vzz_axis": "along c"}}}, "ground_state": {"method": "r²SCAN", "program": "dft", "energy_above_hull_meV_per_atom": 22, "magnetic_order": "antiferromagnetic"}, "notes_on_the_results": {"notes": ["No hyperfine field is given, since in our tests at Eu and Gd its contact part was 3 to 8 times the whole measured field.", "The remaining notes are on the crystal's structure and ground state.", "The crystal lies 22 meV per atom above another structure of this formula, a measured one (COD 1527824) in space group I4_1/amd."]}, "run_times": {"this_property": ["r²SCAN single point with electric field gradients (12 atoms, 256 k-points, spin-polarised): 43 s on 4 vCPUs (AMD EPYC)."]}}